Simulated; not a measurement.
{"formula": "MnB4O7", "space_group": "Cmcm", "property": "magnetic ground state among collinear orders", "method": {"name": "r²SCAN+U (U = 1.7 eV on Mn)", "program": "dft", "known_error": "On oxides and halides with a U in our tests, it told rightly whether a magnet has a net moment or is an antiferromagnet in 158 of 184, missed measured ordered moments by 0.3 μB on average, and gave an order to 10 of 11 that really have none."}, "notes": ["The moments are spins alone, and a site's is that within a sphere whose radius is about 0.4 of its atom's shortest bond.", "A real form can lie above another if it is made at high pressure or temperature. DFT can also misrank two forms, as r²SCAN puts rutile above anatase, and hcp Co above bcc.", "In our tests on oxides of divalent Mn or Ni, the gap in r²SCAN with a U was mostly too narrow, by up to 1.8 eV."], "caution": "Some of these results are doubtful; see the notes after them.", "structure": {"cell": {"a": 10.888, "b": 6.65, "c": 5.191}, "sites": [["Mn", "4c", 0, 0.2223, 0.25], ["B", "8e", 0.293, 0, 0], ["B", "8g", 0.1194, 0.7966, 0.25], ["O", "4c", 0, 0.9015, 0.25], ["O", "8g", 0.2156, 0.9737, 0.25], ["O", "16h", 0.1331, 0.3222, 0.5234]], "relaxed_in": "r²SCAN+U (U = 1.7 eV on Mn)", "starting_structure": "a calculated one from the Materials Project"}, "values": {"magnetic_order": "antiferromagnetic", "kind_of_order_is_decided_in_this_method": true, "net_moment_μB_per_formula_unit": 0.0, "site_moments_μB": {"Mn": [4.23, -4.23]}, "list_of_orders": [{"order": "the ground state's order (spins opposed in half of the Mn–Mn pairs at 3.93 Å and none at 6.38 Å)", "energy_meV_per_magnetic_atom": -4.4}, {"order": "spins opposed in half of the Mn–Mn pairs at 3.93 Å and half at 6.38 Å", "energy_meV_per_magnetic_atom": -4.2}, {"order": "spins opposed in half of the Mn–Mn pairs at 3.93 Å and all at 6.38 Å", "energy_meV_per_magnetic_atom": -4.2}, {"order": "spins opposed in all of the Mn–Mn pairs at 3.93 Å and none at 6.38 Å", "energy_meV_per_magnetic_atom": -1.6}, {"order": "parallel spins", "energy_meV_per_magnetic_atom": 0}]}, "ground_state": {"method": "r²SCAN+U", "program": "dft", "energy_above_hull_meV_per_atom": 31}, "notes_on_the_results": {"notes": ["By their coarse meshes of k-points, the list's energies can be several meV off.", "The crystal lies 31 meV per atom above another structure of this formula, one from the Materials Project in space group Pbca.", "Spins are opposed in half of the Mn–Mn pairs at 3.93 Å and in half at 4.51 Å. The spins form (001) layers 2.6 Å apart, two up and two down.", "This is the lowest state found from nine collinear starts. The list's distances and energies, per Mn, are from rougher runs with fewer k-points, on the structure relaxed from parallel spins. With the full k-points, and relaxed only where that promised a gain, this state lies 4.4 meV per Mn below parallel spins. The list leaves out further states, from −1.4 up."]}}